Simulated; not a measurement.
{"formula": "YAuSnTe3", "space_group": "P2_1/m", "property": "Bader charges", "method": {"name": "r²SCAN+rVV10, with Bader's analysis of the density", "program": "our DFT code", "known_error": "In our tests on over 100 crystals, our DFT code's and VASP's mean charges of an element differed by 0.01 e in the median, and by about 0.3 e at most, in perchlorates, where our DFT code's match a calculation with all the electrons."}, "notes": ["Sites are numbered by element in the order of the structure's list, and are given only where an element's atoms differ by 0.05 e or more.", "A Bader charge is not an oxidation state: in a salt it's usually smaller, and in an alloy it also counts how the atoms share the space.", "Our own script averages the atoms' charges, and gives any maximum of the density on a bond between two like atoms of a non-metal or metalloid to those atoms.", "The values leave out spin–orbit coupling.", "The remaining notes are on the crystal's structure and ground state.", "Without spin–orbit coupling, a narrow gap in r²SCAN+rVV10 of a compound of Sb, Te, Hg or Tl can be too wide as well as too narrow."], "values": {"mean_charges_e": {"Y": 1.82, "Au": -0.35, "Sn": 0.82, "Te": -0.76}, "charges_of_unlike_sites_e": {"Te1": -1.1, "Te2": -0.46, "Te3": -0.73}, "mean_basin_volumes_Å3": {"Y": 16.0, "Au": 23.7, "Sn": 25.3, "Te": 37.4}}, "structure": {"cell": {"a": 8.515, "b": 4.255, "c": 10.129, "beta": 104.88}, "sites": [["Y", "2e", 0.1879, 0.25, 0.1777], ["Au", "2e", 0.5863, 0.25, 0.592], ["Sn", "2e", 0.7187, 0.25, 0.2726], ["Te", "2e", 0.0806, 0.25, 0.8577], ["Te", "2e", 0.2238, 0.25, 0.4838], ["Te", "2e", 0.567, 0.25, 0.8578]], "relaxed_in": "r²SCAN+rVV10", "starting_structure": "a calculated one from the Alexandria database"}, "ground_state": {"method": "r²SCAN+rVV10", "program": "our DFT code", "energy_above_hull_meV_per_atom": 74, "magnetic_order": "none"}, "run_times": {"this_property": ["Our DFT code, r²SCAN+rVV10 single point with Bader charges (12 atoms, 120 k-points): 16 s on 16 vCPUs (Intel Xeon)."]}}